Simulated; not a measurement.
{"material": "amorphous C₉₃H₇ at 2.408 g/cm³", "nominal_atomic_percent": {"C": 93.0, "H": 7.0}, "how_its_cells_were_made": "Learned potentials (NEPs) cooled 6 melts of about 106 atoms (starting temperature 4000 K) at 140 to 560 K/ps, at the stated density. Of several coolings of each, the amorphous one of lowest energy was annealed by the learned potential PET-MAD. The amorphous ones were 5 from NEP89. VASP, in r²SCAN+rVV10 without spin, then relaxed each glass's atoms at 0 K. Springs hindered gas molecules from forming while it was hot. The density is an input. So fast a quench leaves far more dangling bonds than a real film has, and the composition may really crystallise or unmix.", "remarks": ["Some of these results are doubtful; see the notes after them."], "cell": "Number 5 of 5. One cell's values scatter about the glass's.", "atoms_in_the_cell": {"C": 96, "H": 6}, "structure": {"method": "A learned potential's quench, last relaxed in r²SCAN+rVV10 by our DFT code.", "cubic_cell_side_angstrom": 9.281, "positions_angstrom": {"C": [[3.91, 4.59, 1.47], [2.08, 6.21, 1.16], [3.76, 1.17, 4.37], [4.64, 0.17, 6.48], [4.16, 2.5, 6.43], [4.39, 1.33, 7.25], [2.04, 5.41, 4.35], [0.85, 2.17, 2.5], [3.53, 2.24, 1.99], [9.1, 1.19, 4.8], [6.41, 3.76, 1.87], [1.03, 5.41, 7.02], [6.97, 2.5, 6.5], [7.29, 3.81, 3.14], [6.62, 3.67, 4.46], [0.3, 5.89, 0.07], [0.59, 3.24, 5.92], [8.49, 4.14, 7.79], [5.27, 8.35, 7.11], [1.5, 3.02, 8.87], [6.18, 0.82, 2.37], [7.19, 7.54, 2.3], [4.33, 0.08, 5.06], [0.36, 6.39, 7.87], [0.93, 4.7, 3.93], [3.12, 4.7, 4.97], [7.07, 6.43, 8.38], [8.22, 2.65, 3.18], [5.29, 0.28, 9.25], [5.66, 7.2, 6.4], [6.56, 4.97, 6.48], [6.02, 0.07, 1.22], [4.54, 1.35, 8.72], [2.34, 4.3, 8.77], [0.34, 2.32, 3.83], [0.54, 0.92, 7.3], [0.63, 7.85, 8.01], [2.28, 2.0, 0.01], [3.7, 2.32, 0.37], [6.65, 8.07, 1.15], [8.92, 8.11, 3.94], [3.58, 3.6, 4.2], [8.9, 2.51, 1.9], [4.31, 3.76, 7.01], [5.45, 5.76, 2.91], [0.73, 3.46, 4.59], [1.93, 0.82, 0.84], [5.57, 5.86, 4.41], [6.22, 3.73, 8.62], [4.6, 8.14, 4.36], [0.9, 8.92, 7.05], [3.83, 2.42, 4.99], [2.11, 1.63, 2.16], [6.96, 3.47, 0.63], [3.43, 6.0, 1.65], [0.61, 8.21, 0.04], [5.63, 8.43, 8.44], [6.94, 2.5, 5.1], [7.71, 8.47, 3.25], [7.87, 5.22, 3.05], [3.75, 3.88, 0.12], [0.25, 9.08, 4.73], [0.51, 0.36, 0.44], [9.17, 1.24, 8.56], [4.16, 7.95, 3.03], [3.36, 4.69, 6.43], [1.62, 6.75, 4.41], [4.33, 6.66, 2.44], [0.26, 4.31, 6.77], [7.69, 1.53, 4.21], [6.5, 7.49, 9.11], [6.45, 6.22, 7.08], [2.39, 4.99, 7.33], [3.82, 3.56, 2.69], [5.16, 4.4, 2.21], [0.56, 1.75, 6.09], [8.39, 5.63, 8.48], [5.26, 7.06, 5.05], [1.59, 5.25, 0.34], [6.95, 6.14, 2.61], [2.01, 7.57, 5.43], [9.22, 2.92, 8.79], [9.16, 5.56, 3.5], [4.87, 3.93, 8.39], [6.19, 4.82, 5.15], [2.89, 8.96, 1.08], [7.12, 0.44, 3.34], [7.05, 3.79, 7.32], [7.22, 1.42, 7.26], [7.77, 0.95, 8.28], [1.19, 8.62, 5.69], [3.29, 1.02, 2.94], [8.36, 3.0, 0.7], [0.31, 6.88, 3.86], [0.71, 7.06, 0.97], [3.44, 8.96, 2.33]], "H": [[5.68, 1.77, 2.49], [1.58, 1.51, 5.75], [0.16, 7.2, 1.88], [9.11, 0.39, 1.3], [3.03, 8.18, 0.34], [2.78, 7.27, 6.13]]}}, "density": {"method": "It's an input.", "g_per_cm3": 2.41}, "pressure": {"method": "The static pressure at that density, in r²SCAN+rVV10 by our DFT code.", "known_error": "It was within 1.5 GPa of VASP's in 19 films. It depends on the quench, and isn't a prediction of a deposited film's stress.", "gpa": 2.3}, "thermal_conductivity": {"method": "Calculated by the harmonic theory of Allen and Feldman, in r²SCAN+rVV10 without spin, by our plane-wave PAW DFT code. That relaxed the cell's atoms again at its volume, to 0.003 eV/Å, and found its force constants by perturbation theory, at 500 eV and the k-point (¼, ¼, ¼). They were interpolated to 4×4×4 wavevectors. The long-ranged forces of the Born charges are left out in this cell, where the filled and empty levels at that k-point, which may be a defect's, lie within 0.5 eV, and the levels there are smeared by 0.05 eV. A mode's diffusivity sums its couplings to the others by the heat flux, and we gave that sum's delta function a Gaussian's standard deviation of 2.8 meV, which is four spacings of the lower half of the modes. The modes have Bose–Einstein statistics, and the structure is frozen at every temperature. Anharmonicity, the long free paths of sound waves, any electrons' heat and a film's interfaces are left out.", "known_error": "It failed its check, and can read far too low. For 17 films of silicon nitride, silicon and carbon at room temperature, it gave a median 0.7 of the measured value, and 0.4 to 1.0 for eight in ten. It told them apart no better than one constant does. Hydrogenated silicon came out at a third of the measured value, and a bulk diamond-like carbon at under a tenth. Three carbon films read 0.8 to 1.5 at room temperature, and 0.4 to 0.9 at 100 K.", "cautions": ["Some of these results are doubtful; see the notes after them."], "at_300_k_w_per_m_k": 1.92, "along_x_y_and_z_at_300_k_w_per_m_k": [1.39, 2.2, 2.18], "by_temperature_w_per_m_k": {"100 K": 0.472, "150 K": 0.868, "200 K": 1.26, "250 K": 1.62, "300 K": 1.92, "400 K": 2.39, "500 K": 2.7, "600 K": 2.92}, "notes_on_the_results": {"cautions": ["In this cell, halving or doubling the Gaussian changes the value at 100 K by 24%."]}}, "notes_on_the_results": {"remarks": ["1 of the 6 melts ended with crystallites or stacked layers, and is left out."]}, "run_times": ["r²SCAN+rVV10 relaxation, perturbation theory and Allen–Feldman sums in our DFT code (102 atoms): 309 s on 16 vCPUs (Intel Xeon)."]}